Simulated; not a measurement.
{"formula": "K4ThMo4O16", "space_group": "I4_1/a", "property": "surface energy and band edges", "of": {"face": "(1 0 1)", "termination": "O (out of KO), with K (out of KMo) at 1.00 Å, Mo (out of KMo) at 1.79 Å, 2 O at 2.20 Å, O at 2.33 Å, O at 2.58 Å, K (out of KO) at 2.76 Å and 2 O at 3.27 Å beneath it as cut"}, "method": {"name": "r²SCAN on a slab, with HSE06 for the band edges that are marked so", "program": "dft", "known_error": "In our tests on ten faces, ionisation energies were on average 0.4 eV off in HSE06 and 0.8 in r²SCAN, and up to 1.1 and 1.7 too low (MgO), and seven faces' affinities 0.3 and 0.4 eV off on average, and up to 0.9 and 1.2; the surface energy is untested."}, "notes": ["The band edges are the crystal's own, and leave out the face's states in the gap.", "The cut isn't flat, but goes round some atoms.", "The cut breaks 13.7 K–O (2.69 to 3.24 Å) and 2.0 Th–O (2.40 Å) bonds per nm², for the two new faces together.", "The slab is bare and stoichiometric. A learned potential (PET-OMat) chose its cut and starting positions, from which r²SCAN relaxed it, with its middle held. A reconstruction may have been missed.", "The values leave out spin–orbit coupling.", "The remaining notes are on the crystal's structure and ground state.", "In a wide-gap oxide of Ti, V, Nb, Ta, Mo or W, the gap in r²SCAN is typically 0 to 15% below the measured edge of absorption, by our tests."], "values": {"surface_energy_J_per_m2": 0.34, "ionisation_energy_eV": 7.0, "electron_affinity_eV": 2.52, "ionisation_energy_hse06_eV": 7.78, "electron_affinity_hse06_eV": 2.22, "gap_at_face_eV": 4.01, "filled_surface_states_above_valence_top_eV": 0.47, "tensile_surface_stress_averaged_over_directions_N_per_m": 0.1, "outer_atoms_move_out_from_slab_middle_A": {"O": -0.12}}, "structure": {"origin_choice": 2, "cell": {"a": 11.659, "c": 13.061}, "sites": [["K", "16f", 0.097, 0.0121, 0.3563], ["Th", "4a", 0, 0.25, 0.125], ["Mo", "16f", 0.0904, 0.0712, 0.8846], ["O", "16f", 0.0344, 0.4033, 0.8161], ["O", "16f", 0.0705, 0.3572, 0.2682], ["O", "16f", 0.0899, 0.4275, 0.0632], ["O", "16f", 0.1588, 0.4565, 0.448]], "relaxed_in": "r²SCAN", "starting_structure": "a measured one from the Crystallography Open Database", "slab": {"atoms": 150, "thickness_A": 26.1, "surface_cell": {"a": 10.52, "b": 10.52, "gamma": 67.3}}}, "ground_state": {"method": "r²SCAN", "program": "dft", "energy_above_hull_meV_per_atom": 0, "magnetic_order": "none"}, "run_times": {"this_property": ["The learned potential PET-OMat, first guess at the structure, which DFT may not use (50 atoms): 10 s on 4 vCPUs (AMD EPYC).", "The learned potential PET-OMat, screening and relaxations of candidate slabs, 4 runs: from 3.5 min (at most 128 atoms, 1 face) to 24 min (at most 200 atoms, 10 faces) on 16 vCPUs (Intel Xeon), summing to 37 min.", "r²SCAN relaxation in a fixed cell, 6 runs (4 k-points, cell with vacuum): from 44 s (100 atoms, 8 steps) to 1.7 min (150 atoms, 7 steps) on 16 vCPUs (AMD EPYC), summing to 7.4 min.", "r²SCAN single point, 10 runs: from 14 s (50 atoms, 20 k-points) to 97 s (100 atoms, 4 k-points, cell with vacuum) on 16 vCPUs, summing to 8.0 min.", "r²SCAN single point, 2 runs (50 atoms): 51 s (16 k-points) and 63 s (12 k-points) on 4 vCPUs (Intel Xeon).", "r²SCAN single point with band energies, 3 runs (150 atoms, 4 k-points, cell with vacuum): from 2.5 min (bands at 12 k-points) to 2.5 min (bands at 14 k-points) on 16 vCPUs (AMD EPYC), summing to 7.4 min.", "r²SCAN single point with band energies (50 atoms, 2×2×2 k-mesh, bands at 1 k-point): 37 s on 4 vCPUs (Intel Xeon).", "HSE06 single point with band energies (50 atoms, 2×2×2 k-mesh, bands at 1 k-point): 25 s on 32 vCPUs (Intel Xeon).", "HSE06 single point, 3 runs (100 atoms, cell with vacuum): from 2.7 min (2 k-points) to 6.5 min (4 k-points) on 16 vCPUs, summing to 14 min.", "Together these used 20 vCPU-hours.", "These runs were for 3 cuts of its faces together."]}}